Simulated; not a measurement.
{"formula": "CuNb13O33", "space_group": "C2/m", "property": "lattice thermal conductivity", "of": {"temperature_K": 300}, "method": {"name": "harmonic phonons by finite displacements in r²SCAN", "program": "Our DFT code for the forces and phonopy 4.13 for the interpolation, with our own scripts for the force constants and sums", "known_error": "In our tests of r²SCAN, 11 of 136 crystals with a measured structure had an imaginary mode, and in 7 crystals whose lowest mode was at 20i to 73i cm⁻¹, VASP's lay within 9 cm⁻¹ of it."}, "notes": ["The remaining notes are on the crystal's structure and ground state.", "r²SCAN binds monovalent Cu in oxides too weakly against divalent Cu and the metal, by about 0.1 eV for each Cu atom in our test against measurement. So it makes Cu₂O unstable against CuO and Cu, though the real one is stable.", "r²SCAN puts Cu's and Ag's filled d levels too high, so such a compound's gap is typically 0.8 to 1.5 eV too narrow, and can close."], "caution": "Some of these results are doubtful; see the notes after them.", "values": {"conductivity_W_per_m_K": null}, "structure": {"cell": {"a": 22.619, "b": 3.811, "c": 15.502, "beta": 91.55}, "sites": [["Cu", "2a", 0, 0, 0], ["Nb", "2c", 0, 0, 0.5], ["Nb", "4i", 0.0694, 0, 0.7285], ["Nb", "4i", 0.088, 0, 0.1805], ["Nb", "4i", 0.1389, 0, 0.9665], ["Nb", "4i", 0.156, 0, 0.4082], ["Nb", "4i", 0.2242, 0, 0.6384], ["Nb", "4i", 0.2927, 0, 0.8726], ["O", "2d", 0, 0.5, 0.5], ["O", "4i", 0.0125, 0, 0.2116], ["O", "4i", 0.0345, 0, 0.6198], ["O", "4i", 0.0731, 0, 0.0486], ["O", "4i", 0.0825, 0, 0.4531], ["O", "4i", 0.102, 0, 0.8649], ["O", "4i", 0.129, 0, 0.2896], ["O", "4i", 0.1526, 0, 0.6931], ["O", "4i", 0.1821, 0, 0.113], ["O", "4i", 0.1959, 0, 0.5267], ["O", "4i", 0.2235, 0, 0.9307], ["O", "4i", 0.2512, 0, 0.3624], ["O", "4i", 0.2664, 0, 0.7637], ["O", "4i", 0.3201, 0, 0.5989], ["O", "4i", 0.3456, 0, 0.0028], ["O", "4i", 0.3884, 0, 0.8336], ["O", "4i", 0.4294, 0, 0.2536]], "relaxed_in": "r²SCAN", "starting_structure": "a measured one from the Crystallography Open Database"}, "ground_state": {"method": "r²SCAN", "program": "our DFT code", "energy_above_hull_meV_per_atom": 3, "magnetic_order": "none"}, "notes_on_the_results": {"notes": ["No conductivity was calculated, since the Boltzmann equation needs every phonon to be real.", "There are imaginary modes at 4 of the 6 wavevectors that were calculated. The lowest calculated mode is 130i cm⁻¹ at Γ. It has 82% of its kinetic energy on Nb and 18% on O, and moves the atoms mostly along b. Nb moves furthest. So the crystal would distort at 0 K, unless zero-point motion prevents it. Heat can make such a structure stable, which harmonic phonons can't show."]}, "run_times": {"this_property": ["Our DFT code, r²SCAN single point, 391 runs: from 43 s (47 atoms, 56 k-points) to 2.5 min (94 atoms, 28 k-points) on 16 vCPUs, summing to 9.9 h.", "Our DFT code, r²SCAN DFPT permittivity and Born charges with their ground state (47 atoms, 40 k-points, further k-points of its own for the field's response): 2.7 min on 16 vCPUs (AMD EPYC).", "phonopy, phonon spectrum and thermal properties from given force constants (47 atoms): 19 s on 4 vCPUs (AMD EPYC).", "phonopy, phonon density of states from given force constants (47 atoms): 6 s on 4 vCPUs (AMD EPYC).", "Together these used 159 vCPU-hours."]}}